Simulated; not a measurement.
{"formula": "Cs2Cu3SnF12", "space_group": "R-3m", "property": "Bader charges", "method": {"name": "r²SCAN+U (U = 3 eV on Cu), with Bader's analysis of the density", "program": "our DFT code", "known_error": "In our tests on over 100 crystals, our DFT code's and VASP's mean charges of an element differed by 0.01 e in the median, and by about 0.3 e at most, in perchlorates, where our DFT code's match a calculation with all the electrons."}, "notes": ["A Bader charge is not an oxidation state: in a salt it's usually smaller, and in an alloy it also counts how the atoms share the space.", "Our own script averages the atoms' charges, and gives any maximum of the density on a bond between two like atoms of a non-metal or metalloid to those atoms.", "The values leave out spin–orbit coupling.", "The remaining notes are on the crystal's structure and ground state.", "A non-collinear magnetic order, of which none was calculated, may be lower.", "In our tests on five chlorides and bromides, the gap in r²SCAN with a U was up to 1.5 eV too narrow. We have tested no fluoride, whose gap may be several eV too narrow.", "r²SCAN+U can choose the wrong magnetic order, or give one to a crystal that really has none."], "caution": "The crystal's structure or ground state is in some doubt; see the notes after the results.", "structure": {"cell": {"a": 7.13, "c": 20.276}, "sites": [["Cs", "6c", 0, 0, 0.394], ["Cu", "9d", 0.5, 0, 0.5], ["Sn", "3a", 0, 0, 0], ["F", "18h", 0.1301, 0.8699, 0.1828], ["F", "18h", 0.133, 0.867, 0.9459]], "relaxed_in": "r²SCAN+U (U = 3 eV on Cu)", "starting_structure": "a calculated one from the Materials Project"}, "values": {"mean_charges_e": {"Cs": 0.95, "Cu": 1.45, "Sn": 2.82, "F": -0.76}, "mean_basin_volumes_Å3": {"Cs": 37.9, "Cu": 9.1, "Sn": 9.3, "F": 15.1}}, "ground_state": {"method": "r²SCAN+U", "program": "our DFT code", "energy_above_hull_meV_per_atom": 0, "magnetic_order": "antiferromagnetic"}, "notes_on_the_results": {"notes": ["The remaining notes are on the crystal's structure and ground state.", "In its magnetic order, a distortion shifts atoms by up to 0.02 Å, which is averaged out in the structure that is given."]}, "run_times": {"this_property": ["Our DFT code, r²SCAN+U single point with Bader charges (36 atoms, 100 k-points, spin-polarised): 2.0 min on 16 vCPUs (AMD EPYC)."]}}